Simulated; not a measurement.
{"formula": "CaFeP", "space_group": "P4/nmm", "property": "relaxed structure and formation energy", "method": {"name": "r²SCAN+rVV10", "program": "dft", "known_error": "On layered crystals in our tests, it missed measured formation enthalpies by 0.08 eV per atom and volumes by 1.9% on average. Its competing phases and elements may have used any of our builds. Put on one zero, their energies agreed within 0.13 meV per atom in nine of ten, but about one magnetic run in fifty ended in another state."}, "notes": ["A learned potential took the relaxation's first steps, and DFT finished it. No distortion of lower symmetry was looked for, except any that an order of spins or orbitals brings, so the crystal may be unstable against one.", "The hull is built from a list of measured and predicted phases of these elements, in the same method. Most of those were relaxed by a learned potential and then loosely by DFT, which in a few left the potential's cell as it was.", "In our tests the cohesive energies of 22 transition metals missed by 0.4 eV per atom on average, and a compound carries its elements' errors in proportion.", "The states at the Fermi level are averaged over about 0.1 eV.", "Our list of phases has no other structure of this formula, so none was compared.", "r²SCAN puts the magnetic metals Cr, Fe and Co too low in energy beside many of their compounds, so one that has been made can seem unstable, most of all where that element is among its competing phases. In our tests, the formation energies of CoSb, Co₂P, Zr₂Co, HfCo₂, FeGe, FeSi and Cr₃Si lay about 0.1 to 0.2 eV per atom above measured ones, but those of Pt's alloys with Cr or Fe (CrPt₃, FePt, FePt₃ and Fe₃Pt) lay about as far below.", "In square sheets of Fe in tetrahedra, r²SCAN gives moments that are too large, and often a gap. Real crystals with such sheets are mostly metals, with smaller moments or, as in FeSe and LiFeAs, no magnetic order.", "r²SCAN+rVV10 can give a metal moments that are too large, or that the real one lacks, and can choose the wrong order."], "caution": "Some of these results are doubtful; see the notes after them.", "structure": {"origin_choice": 2, "cell": {"a": 3.858, "c": 7.102}, "sites": [["Ca", "2c", 0.25, 0.25, 0.3353], ["Fe", "2a", 0.75, 0.25, 0], ["P", "2c", 0.25, 0.25, 0.784]], "relaxed_in": "r²SCAN+rVV10", "before_relaxation": {"source": "a calculated one from the Alexandria database", "space_group": "P4/nmm", "origin_choice": 2, "cell": {"a": 3.784, "c": 8.018}, "sites": [["Ca", "2c", 0.25, 0.25, 0.3055], ["Fe", "2a", 0.75, 0.25, 0], ["P", "2c", 0.25, 0.25, 0.8568]]}}, "values": {"formation_energy_eV_per_atom": -0.789, "energy_above_hull_meV_per_atom": 94, "cohesive_energy_eV_per_atom": 4.35, "band_gap_eV": 0.0, "states_at_fermi_level_per_eV_per_atom": 0.11, "unenhanced_sommerfeld_coefficient_mJ_per_K2_per_mol_of_atoms": 0.27, "density_g_per_cm3": 3.99, "volume_Å3_per_atom": 17.61, "magnetic_order": "ferromagnetic", "kind_of_order_is_decided_in_this_method": false, "net_moment_μB_per_formula_unit": 2.97, "dimensions_of_bonding": 3, "is_polar": false, "nearest_neighbours_Å": {"Fe–P": 2.46, "Ca–P": 2.86}, "neighbours": {"Ca": "5 P (4 at 2.86 and 1 at 3.19 Å) and 4 Fe at 3.06 Å", "Fe": "4 P at 2.46 Å, 4 Fe at 2.73 Å and 4 Ca at 3.06 Å [FeP₄ tetrahedron, angles 103 to 113°]", "P": "4 Fe at 2.46 Å and 5 Ca (4 at 2.86 and 1 at 3.19 Å)"}, "shortest_distances_of_other_pairs_Å": {"Ca–Ca": 3.59}, "lowest_mixture_of_other_formulas": [{"formula": "Ca4P3", "space_group": "Pbam", "share_of_atoms": 0.583, "formation_energy_eV_per_atom": -1.353, "structure_is_by_analogy": true}, {"formula": "Fe3P", "space_group": "I-4", "share_of_atoms": 0.333, "formation_energy_eV_per_atom": -0.28, "structure_is_from": "the Materials Project"}, {"formula": "Fe", "share_of_atoms": 0.083}], "energy_above_that_mixture_meV_per_atom": 94}, "notes_on_the_results": {"notes": ["The crystal's relaxation moved far from the starting structure.", "Through its 5 P, Ca shares edges with 8 Ca and 4 Fe, and corners with 4 Ca (Ca–P–Ca 145°) and 12 Fe. Through its 4 P, Fe shares edges with 4 Ca and 4 Fe, and corners with 12 Ca and 4 Fe (Fe–P–Fe 103°).", "The crystal's strongest bonds, judged by their lengths, formed layers before its relaxation, and now form a three-dimensional network. A bond that joins them, Ca–P, has shortened from 4.42 to 3.19 Å.", "The formation energy is relative to fcc Ca, ferromagnetic bcc Fe and black P (measured enthalpies usually start from red P or else from white P, which lies higher).", "The magnetic order is undecided, since the lowest states are too close to rank with confidence.", "It has no gap, as the valence and conduction bands overlap, by at least 0.30 eV."]}, "run_times": {"relaxation_and_ground_state": ["The learned potential PET-OMat, first guess at the structure, which DFT may not use (6 atoms): 7 s on 4 vCPUs (AMD EPYC).", "r²SCAN+rVV10 single point, 21 runs: from 7 s (6 atoms, 486 k-points, light settings) to 18 s (6 atoms, 384 k-points, spin-polarised, light settings) on 4 vCPUs (AMD EPYC), summing to 4.3 min.", "r²SCAN+rVV10 single point, 17 runs (spin-polarised): from 6 s (12 atoms, 256 k-points, light settings) to 29 s (24 atoms, 128 k-points, light settings) on 16 vCPUs (AMD EPYC), summing to 3.7 min.", "r²SCAN+rVV10 relaxation (6 atoms, 384 k-points, 6 steps): 17 s on 4 vCPUs (AMD EPYC).", "r²SCAN+rVV10 relaxation, 10 runs: from 11 s (6 atoms, 768 k-points, 5 steps) to 68 s (24 atoms, 100 k-points, spin-polarised, 9 steps) on 16 vCPUs (AMD EPYC), summing to 4.1 min.", "r²SCAN+rVV10 single point (12 atoms, 200 k-points, spin-polarised, light settings): 14 s on 16 vCPUs (AMD EPYC).", "r²SCAN+rVV10 single point with band energies, 2 runs (6 atoms, 810 k-points, spin-polarised): 11 s (bands at 205 k-points) and 14 s (bands at 592 k-points) on 16 vCPUs (AMD EPYC).", "r²SCAN+rVV10 single point with band energies, 2 runs (6 atoms, 810 k-points, spin-polarised): 16 s (bands at 6 k-points) and 20 s (bands at 21 k-points) on 4 vCPUs (AMD EPYC).", "Together these used 2.6 vCPU-hours."]}}